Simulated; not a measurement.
{"property": "binding energies and charge levels of a defect pair", "host": "zinc-blende GaAs", "formula": "GaAs", "space_group": "F-43m", "defect": "Be on a site of Ga next to a vacancy of As", "symbol": "Be_Ga–v_As", "method": "The defects' values and the gaps are calculated by DFT, and not measured. The main ones are the hybrid HSE06's, with r²SCAN's beside them where those were obtained. The program is the DFT code, a plane-wave PAW code, at 420 eV, with one mean-value k-point in each supercell. In every functional the cell is held at r²SCAN's lattice, and the host's sites and the distances between them are r²SCAN's. At each charge r²SCAN relaxed many starts in the small cell (sites, bonds made or broken, spins and random moves), and the best of those in the main cell. HSE06 then relaxed the best few at the charges that might be stable, with further starts where a carrier might settle on one atom. In the main cell the lowest states' energies add r²SCAN's change from that k-point to a 2×2×2 mesh. Charged cells have Kumagai and Oba's correction (Phys. Rev. B 89, 195205), by our own code, with the static permittivity. Band edges are the perfect crystal's in the same functional, a hybrid's from a coarse mesh plus r²SCAN's change to a fine one, and they aren't shifted to the measured gap. As a check of the size, r²SCAN's lowest structures were relaxed again in the large cell. There is no spin–orbit coupling, dispersion term or vibrational energy. Each run's spin is collinear and fixed. Open shells with no net spin were tried only on dangling bonds in a covalent crystal, or where some moments had turned over by themselves. Holes on separate anions were mostly tried only with parallel spins, so their net spin is undecided.", "known_error": "Against 60 measured levels of pairs, most of them in Si and none a deep one in an oxide, this method's HSE06 missed by 0.09 eV on average and by at most 0.42, so close levels or spins may be in the wrong order, and 14 of the 60 came out metastable or at or beyond a band's edge. Against 18 measured binding energies HSE06 missed by 0.21 eV on average and by at most 0.74, nearly always binding too strongly. Other functionals' values weren't checked against measurements. Levels in wide-gap oxides and nitrides are probably less sure, since they move with the share of exact exchange. The large cell moved about 95% of r²SCAN's levels and bindings by 0.09 eV or less, though it tends to move a layered host's further. Searching 61 defects again, with three times the random moves, found a lower state in HSE06 for 5 of them, by 0.2 to 0.5 eV, and at 7 of 183 stable charges.", "definitions": "The two parts are nearest neighbours of their kinds of site, and an interstitial lies beside its partner or on an atom beside it. A binding energy is the separate parts' energy less the pair's, so it's positive where they attract. At a fixed charge the parts share it in the cheapest way that their counted states allow, which may leave a hole (h⁺) or an electron (e⁻) to the crystal. At a given Fermi level each has its own stable charge, and electrons come and go at that level. A neutral defect is the lowest of its neutral state and its charged ones with their carriers given to the crystal, at the band's edge or self-trapped. Each charge has the lowest sites, shape and spin that were found for it, so a level may join states on unlike sites. Levels are thermodynamic. Stable charges, structures and unlabelled values are HSE06's. A level at or just beyond an edge is of a localised state, and may lie inside the real gap, above all where HSE06's is too narrow. Another functional's values are for the same charges, from its own valence band, and may lie outside its own gap. They're left out where no such state was obtained in it, or its lowest isn't counted. A state isn't counted if a carrier has over 30% of its weight spread on the far half of the atoms, so shallow, hydrogen-like levels are missing, and such a donor or acceptor shows as charged across the gap. Nor is one in which the host breaks down at an extreme charge, by joining its anions with more holes than the parts bring or by further atoms leaving their sites, though most that have a milder charge's shape do count, as do most pairs with v_O at +2. Such states weren't searched in full. A state's energy is its cell's less the perfect cell's, with its electrons exchanged at the valence band's top and no reservoir for its atoms. Its nearest atoms are in Å from its middle. An atom's moment is the spin in its share of the cell, which can be a neighbour's dangling bond's. A small v is a vacancy.", "notes_with_values_in_HSE06_unless_they_name_another_method": ["Some of these results are doubtful; see the notes after them."], "band_gap_eV": {"HSE06": 1.35, "r2SCAN": 0.96}, "binding_energies": {"at_fixed_charge": [{"reaction": "Be_Ga(-1) + v_As(+3) → Be_Ga–v_As(+2)", "binding_eV": {"HSE06": 1.06, "r2SCAN": 1.06, "r2SCAN_in_the_large_cell": 1.04}}, {"reaction": "Be_Ga(-1) + v_As(+1) → Be_Ga–v_As(0)", "binding_eV": {"HSE06": 0.56, "r2SCAN": 0.58, "r2SCAN_in_the_large_cell": 0.58}}, {"reaction": "Be_Ga(-1) + v_As(-1) → Be_Ga–v_As(-2)", "binding_eV": {"HSE06": -0.15, "r2SCAN": -0.07, "r2SCAN_in_the_large_cell": -0.07}}], "by_fermi_level_in_HSE06": [{"fermi_level": "the valence band's top", "reaction": "Be_Ga(-1) + v_As(+3) → Be_Ga–v_As(+2)", "binding_eV": {"HSE06": 1.06}}, {"fermi_level": "mid-gap", "reaction": "Be_Ga(-1) + v_As(+1) → Be_Ga–v_As(0)", "binding_eV": {"HSE06": 0.56}}, {"fermi_level": "the conduction band's bottom", "reaction": "Be_Ga(-1) + v_As(-1) → Be_Ga–v_As(-2)", "binding_eV": {"HSE06": -0.15}}], "between_neutral_defects_in_HSE06": {"binding_eV": {"HSE06": 1.51}, "with_their_carriers_in_the_crystal": ["Be_Ga(-1)"]}}, "stable_charges_in_HSE06": [2, 0, -2], "charge_transition_levels": [{"transition": "(+2/0)", "above_valence_band_eV": {"HSE06": 0.32, "r2SCAN": 0.08, "r2SCAN_in_the_large_cell": 0.08}, "below_conduction_band_in_HSE06_eV": 1.03}, {"transition": "(0/-2)", "above_valence_band_eV": {"HSE06": 1.13, "r2SCAN": 0.88, "r2SCAN_in_the_large_cell": 0.87}, "below_conduction_band_in_HSE06_eV": 0.22}], "levels_of_metastable_charges_between": [{"transition": "(+2/+1)", "above_valence_band_eV": {"HSE06": 0.53, "r2SCAN": 0.25}, "below_conduction_band_in_HSE06_eV": 0.82}, {"transition": "(+1/0)", "above_valence_band_eV": {"HSE06": 0.1, "r2SCAN": -0.09}, "below_conduction_band_in_HSE06_eV": 1.25}, {"transition": "(0/-1)", "above_valence_band_eV": {"HSE06": 1.15, "r2SCAN": 0.88, "r2SCAN_in_the_large_cell": 0.86}, "below_conduction_band_in_HSE06_eV": 0.2}, {"transition": "(-1/-2)", "above_valence_band_eV": {"HSE06": 1.11, "r2SCAN": 0.89, "r2SCAN_in_the_large_cell": 0.88}, "below_conduction_band_in_HSE06_eV": 0.23}], "parts_alone": {"Be_Ga": {"stable_charges_in_HSE06": [-1], "charge_transition_levels": []}, "v_As": {"stable_charges_in_HSE06": [3, 1, -1], "charge_transition_levels": [{"transition": "(+3/+1)", "above_valence_band_eV": {"HSE06": 0.07, "r2SCAN": -0.16, "r2SCAN_in_the_large_cell": -0.15}, "below_conduction_band_in_HSE06_eV": 1.28}, {"transition": "(+1/-1)", "above_valence_band_eV": {"HSE06": 0.78, "r2SCAN": 0.56, "r2SCAN_in_the_large_cell": 0.55}, "below_conduction_band_in_HSE06_eV": 0.57}], "levels_of_metastable_charges_between": [{"transition": "(+3/+2)", "above_valence_band_eV": {"HSE06": 0.24, "r2SCAN": -0.03, "r2SCAN_in_the_large_cell": -0.03}, "below_conduction_band_in_HSE06_eV": 1.11}, {"transition": "(+1/0)", "above_valence_band_eV": {"HSE06": 0.95, "r2SCAN": 0.68, "r2SCAN_in_the_large_cell": 0.68}, "below_conduction_band_in_HSE06_eV": 0.4}, {"transition": "(0/-1)", "above_valence_band_eV": {"HSE06": 0.61, "r2SCAN": 0.43, "r2SCAN_in_the_large_cell": 0.41}, "below_conduction_band_in_HSE06_eV": 0.74}]}}, "states": [{"method": "HSE06, with r²SCAN's change to the finer mesh in its energy", "charge": 2, "stable_for_fermi_levels_eV": [0.0, 0.32], "net_spin_μB": 0, "structure": "One Be lies 0.56 Å from a 4-fold site of Ga, with 3 As at 2.20 Å. A 4-fold site of As is empty, 3.02 Å from the Be.", "energy_eV": {"HSE06": 8550.586}, "of_which_Kumagai_Oba_correction_eV": 0.145, "nearest_atoms": ["Be 0.87 -0.87 0.87", "As 1.90 -1.90 -0.79", "As -0.79 -1.90 1.90", "As 1.90 0.79 1.90", "Ga -2.59 -0.86 -2.59", "Ga 0.86 2.59 -2.59", "Ga -2.59 2.59 0.86"]}, {"method": "HSE06, with r²SCAN's change to the finer mesh in its energy", "charge": 1, "stable_for_fermi_levels_eV": null, "net_spin_μB": 1, "structure": "One Be lies 0.50 Å from a 4-fold site of Ga, with 3 As at 2.20 to 2.21 Å. A 4-fold site of As is empty, 2.96 Å from the Be. Its largest moments, in μB, are 0.41 on Ga and 0.11 on Ga.", "energy_eV": {"HSE06": 8551.117}, "of_which_Kumagai_Oba_correction_eV": -0.015}, {"method": "HSE06, with r²SCAN's change to the finer mesh in its energy", "charge": 0, "stable_for_fermi_levels_eV": [0.32, 1.13], "net_spin_μB": 0, "structure": "One Be lies 0.53 Å from a 4-fold site of Ga, with 3 As at 2.20 to 2.21 Å. A 4-fold site of As is empty, 2.98 Å from the Be.", "energy_eV": {"HSE06": 8551.216}, "of_which_Kumagai_Oba_correction_eV": 0, "nearest_atoms": ["Be 0.86 -0.86 0.86", "Ga -1.91 2.22 0.17", "Ga 0.17 2.22 -1.91", "As 1.91 -1.92 -0.77", "As -0.77 -1.92 1.91", "As 1.91 0.77 1.91", "Ga -2.51 -0.77 -2.51"], "next_state_found": {"method": "HSE06, with r²SCAN's change to the finer mesh in its energy", "higher_by_eV": {"HSE06": 0.12}, "net_spin_μB": 0, "structure": "One Be lies 0.50 Å from a 4-fold site of Ga, with 3 As at 2.21 Å. A 4-fold site of As is empty, 2.95 Å from the Be."}}, {"method": "HSE06, with r²SCAN's change to the finer mesh in its energy", "charge": -1, "stable_for_fermi_levels_eV": null, "net_spin_μB": 1, "structure": "One Be lies 0.51 Å from a 4-fold site of Ga, with 3 As at 2.20 to 2.21 Å. A 4-fold site of As is empty, 2.96 Å from the Be. Of the host's other atoms, these have drawn together: Ga–Ga from 4.01 to 2.85 Å. Its largest moments, in μB, are 0.41 on Ga.", "energy_eV": {"HSE06": 8552.365}, "of_which_Kumagai_Oba_correction_eV": 0.179}, {"method": "HSE06, with r²SCAN's change to the finer mesh in its energy", "charge": -2, "stable_for_fermi_levels_eV": [1.13, 1.35], "net_spin_μB": 0, "structure": "One Ga lies between the sites, with 3 As at 2.58 to 2.91 Å and 2 Ga at 2.64 Å. One Be lies 0.52 Å from a 4-fold site of Ga, with 3 As at 2.21 Å. A 4-fold site of As is empty, 1.38 Å from the Ga and 2.97 Å from the Be. A 4-fold site of Ga is empty, 1.20 Å from the Ga and 4.44 Å from the Be. The two empty sites are 2.45 Å apart. Those two atoms are 3.95 Å apart.", "energy_eV": {"HSE06": 8553.48}, "of_which_Kumagai_Oba_correction_eV": 0.524, "nearest_atoms": ["Ga 0.45 -0.77 -0.76", "Be -0.82 1.87 1.87", "Ga 1.95 1.33 -1.34", "Ga 1.97 -1.33 1.32", "As -1.73 0.09 -2.49", "As -1.72 -2.47 0.10", "As 0.80 2.93 2.93", "As -1.87 2.92 0.23", "As -1.86 0.23 2.92", "As 0.96 -2.55 -2.56"], "next_state_found": {"method": "HSE06, with r²SCAN's change to the finer mesh in its energy", "higher_by_eV": {"HSE06": 0.18}, "net_spin_μB": 0, "structure": "One Be lies 0.48 Å from a 4-fold site of Ga, with 3 As at 2.21 to 2.22 Å. A 4-fold site of As is empty, 2.93 Å from the Be. Of the host's other atoms, these have drawn together: Ga–Ga from 4.01 to 2.68 Å."}}, {"method": "HSE06, with r²SCAN's change to the finer mesh in its energy", "charge": -3, "stable_for_fermi_levels_eV": null, "net_spin_μB": 1, "structure": "One Be lies 0.46 Å from a 4-fold site of Ga, with 3 As at 2.21 to 2.22 Å. A 4-fold site of As is empty, 2.91 Å from the Be. Of the host's other atoms, these have drawn together: Ga–Ga from 4.01 to 2.78 Å. Its largest moments, in μB, are 0.19 on Ga and 0.18 on Ga.", "energy_eV": {"HSE06": 8555.465}, "of_which_Kumagai_Oba_correction_eV": 1.008}], "search": {"charges_tried": [-4, -3, -2, -1, 0, 1, 2, 3, 4], "r2SCAN_relaxations_in_the_small_cell": 423, "r2SCAN_relaxations_in_the_main_cell": 93, "HSE06_relaxations": 19}, "host_crystal": {"lattice": "relaxed in r²SCAN", "primitive_cell_Å": ["2.8335 -2.8335 0.0000", "-2.8335 0.0000 -2.8333", "2.8335 2.8335 0.0000"], "atoms_Å": ["Ga 0.0000 0.0000 0.0000", "As 1.4167 -1.4167 -1.4167"], "static_permittivity_in_r2SCAN_xx_yy_zz": [13.6, 13.6, 13.6], "supercells": {"small": {"atoms": 64, "nearest_image_Å": 11.3}, "main": {"atoms": 216, "nearest_image_Å": 17.0, "matrix": [[3, 6, 3], [3, 0, 3], [3, 0, -3]], "k_point": [0.23, -0.23, -0.25]}, "large": {"atoms": 440, "nearest_image_Å": 23.7}}}, "notes_on_the_results": {"notes_with_values_in_HSE06_unless_they_name_another_method": ["Be_Ga–v_As(-2) has more of the host's atoms off their sites than at +2, so its further carriers may be held by the rearranged host as much as by the defect.", "In r²SCAN, at some Fermi levels, the atoms of v_As are lower as another defect of charge -3, which isn't counted. There: One Ga lies on a 4-fold site of As, with 3 Ga at 2.39 to 2.40 Å. A 4-fold site of Ga is empty, 2.54 Å from the Ga."]}, "run_times": ["search of many r²SCAN relaxations, four at a time, in the small cell, 14 runs (63 to 64 atoms): 811 to 2,960 s each on 16 vCPUs (AMD EPYC).", "r²SCAN relaxation, in the main cell: 72 s on 32 vCPUs (AMD EPYC).", "r²SCAN relaxation, in the main cell, 94 runs: 7 to 24 s each on one H100.", "HSE06 band edges, in the primitive cell (2 atoms): 15 s on 32 vCPUs (AMD EPYC).", "r²SCAN band edges, in the primitive cell, 2 runs (2 atoms): 6 to 25 s each on 32 vCPUs (AMD EPYC).", "HSE06 relaxation, in the main cell, 20 runs: 16 to 118 s each on one H100.", "r²SCAN single point, in the main cell on 2×2×2 k-points: 273 s on 32 vCPUs (AMD EPYC).", "r²SCAN single point, in the main cell on 2×2×2 k-points, 23 runs: 11 to 21 s each on one H100.", "r²SCAN single point, in the main cell, 10 runs: 5 to 8 s each on one H100.", "r²SCAN relaxation, in the large cell, 5 runs: 14 to 39 s each on one H100."]}